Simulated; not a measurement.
{"formula": "Yb2Ru2O7", "space_group": "Fd-3m", "property": "surface energy and work function", "of": {"face": "(1 1 0)", "terminations": ["YbRuO3, with 2 O at 1.51 Å beneath it as cut", "2 O, with YbRu at 0.27 Å beneath it as cut"]}, "method": {"name": "r²SCAN on a slab", "program": "dft", "known_error": "In our r²SCAN tests on four faces of Fe and Ni, work functions were 0.25 to 1.0 eV too low, and Fe's mean surface energy matched measurement; other magnets' are untested."}, "notes": ["The slab was started in the crystal's magnetic order, and no other was tried at the face.", "Its f electrons can settle in other orbitals than the crystal's, which isn't checked directly. In our tests that moved a metal's surface energy by about 0.1 J/m², and made an oxide's far too high.", "The surface stress is rough: in our test on one face of a metal, it went from 0.8 to 1.9 N/m with the mesh and the thickness.", "The moments are sizes, for each element's outermost atoms, however deep those lie. Each is within a sphere whose radius is about 0.4 of its atom's shortest bond, so a change in that bond at the face changes the value by that alone.", "The cut breaks 11.1 Yb–O (2.18 to 2.44 Å) and 8.3 Ru–O (1.98 to 1.99 Å) bonds per nm², for the two new faces together.", "The slab's two sides differ, so its energy and stress are their means, and any pair of numbers is in the order of the terminations.", "The slab is bare and stoichiometric. A learned potential (PET-OMat) chose its cut and starting positions, from which r²SCAN relaxed it, with its middle held. A reconstruction may have been missed, and no other thickness was tried.", "The values leave out spin–orbit coupling.", "The remaining notes are on the crystal's structure and ground state.", "r²SCAN binds trivalent Yb too weakly, by about 0.6 eV for each Yb atom beyond its usual error, and divalent YbCl₂ by 0.4, in our tests against measurement. It also puts Yb's filled 4f levels too high, which narrows the gap of a compound of divalent Yb or closes it.", "The magnetic orders were compared without spin–orbit coupling, which is strong on Ru, and can change which is lowest.", "r²SCAN can give a metal moments that are too large, or that the real one lacks, and can choose the wrong order."], "caution": "The crystal's structure or ground state is in some doubt; see the notes after the results.", "values": {"mean_surface_energy_J_per_m2": 1.56, "work_function_eV": [4.34, 4.18], "mean_tensile_surface_stress_averaged_over_directions_N_per_m": 1.3, "outer_atoms_move_out_from_slab_middle_A": [{"O": {"least": -0.04, "greatest": 0.58}, "Yb": -0.22, "Ru": -0.01}, {"O": 0.03}], "moment_within_spheres_of_topmost_atoms_μB": [{"Yb": 0.79, "Ru": 0.73}, {"Yb": 0.66, "Ru": 1.41}], "their_moment_within_spheres_in_the_crystal_μB": [{"Yb": 0.82, "Ru": 1.23}, {"Yb": 0.82, "Ru": 1.23}]}, "structure": {"origin_choice": 2, "cell": {"a": 10.084}, "sites": [["Yb", "16c", 0, 0, 0], ["Ru", "16d", 0.5, 0.5, 0.5], ["O", "8a", 0.125, 0.125, 0.125], ["O", "48f", 0.4139, 0.125, 0.125]], "relaxed_in": "r²SCAN", "starting_structure": "a calculated one from the Materials Project", "slab": {"atoms": 66, "thickness_A": 10.7, "surface_cell": {"a": 7.13, "b": 10.08, "gamma": 90.0}}}, "ground_state": {"method": "r²SCAN", "program": "dft", "energy_above_hull_meV_per_atom": 0, "magnetic_order": "antiferromagnetic", "kind_of_order_is_decided_in_this_method": false}, "notes_on_the_results": {"notes": ["Another cut of this face gives 1.66 J/m², as the mean of its two sides.", "The remaining notes are on the crystal's structure and ground state.", "The magnetic order is undecided, since the lowest states are too close to rank with confidence.", "The magnetic order is in doubt, since the runs that ranked the orders may have filled the orbitals differently.", "In its magnetic order, a distortion shifts atoms by up to 0.02 Å, which is averaged out in the structure that is given.", "With an open 4f shell on Yb, the crystal may really have a gap: in our tests r²SCAN left none in NaYbS₂, to which HSE06 gave 2.2 eV."]}, "run_times": {"this_property": ["The learned potential PET-OMat, first guess at the structure, which DFT may not use (22 atoms): 8 s on 4 vCPUs (AMD EPYC).", "The learned potential PET-OMat, screening and relaxations of candidate slabs, 4 runs: from 82 s (at most 96 atoms, 1 face) to 3.9 min (at most 96 atoms, 4 faces) on 16 vCPUs, summing to 9.7 min.", "r²SCAN relaxation in a fixed cell, 4 runs (spin-polarised, cell with vacuum): from 2.2 min (44 atoms, 36 k-points, 6 steps) to 22 min (66 atoms, 24 k-points, 14 steps) on 16 vCPUs (AMD EPYC), summing to 44 min.", "r²SCAN single point, 7 runs (spin-polarised): from 72 s (22 atoms, 832 k-points) to 8.3 min (66 atoms, 48 k-points, cell with vacuum) on 16 vCPUs, summing to 33 min.", "Together these used 23 vCPU-hours.", "These runs were for 4 cuts of its faces together."]}}